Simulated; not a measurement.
{"material": "amorphous Hf₅₉La₄₁ oxide", "family": "amorphous high-κ oxides", "design": {"base": "Hf", "second": "La", "second_percent": 41, "third": null, "third_percent": 0, "fourth": null, "fourth_percent": 0, "nitrogen": 0}, "nominal_atomic_percent": {"Hf": 21.11, "La": 14.67, "O": 64.22}, "method": "One cell of this glass, which learned potentials quenched from the melt and DFT then relaxed. One cell's values scatter about the glass's. Springs kept the hot anions from pairing. So fast a quench leaves more disorder than a real glass has, and the composition may really crystallise or unmix. VASP then calculated the cells in r²SCAN+rVV10 at one k-point, without spin. A cell counts as relaxed if no force is over 0.15 eV/Å. A learned potential proposes how the ions follow a strain or a field, and directions in which it slides are pinned. That can leave one cell's modulus a fifth too high. The moduli are Voigt's averages, an upper bound. Neighbours are counted within 1.32 times the cation's usual distance to its three nearest anions, and their means are over the cations. The mean bond length averages each kind of bond's median. The formation energy is from the elements' crystals and molecules, whose runs had their own cutoff and k-meshes, with no correction. The electrons' responses are plain r²SCAN's. The spectrum is of independent electrons on a finer mesh, with the empty bands raised by HSE06's shift. Tauc's line is fitted where α is 30,000 to 200,000 per cm, and no gap is given where it ends well below the cells' lowest transitions. The index is at 633 nm, from ε∞ in a finite field, with that spectrum's dispersion.", "check_against_measurements": {"summary": "Against measurements on dense films and bulk glasses of oxides and oxynitrides, this method's mean error, and its root-mean-square error in a change, were: density 1% low and 5% (45 cases); Young's modulus 18% low and 21% (29 cases); index 1% high and 3% (34 cases); dielectric constant κ 3% low and 37% (76 cases); Tauc gap 13% low and 23% (31 cases, and 1 with no value). Over amorphous materials of all sorts, they were 1% high and 2% for 50 bond lengths, and 1% high and 13% for 53 coordination numbers. No formation energy or thermal conductivity was compared.", "properties": {"density": {"bar": "met", "least_change_taken_as_resolved": "12%"}, "Young's modulus": {"bar": "missed, with an error in a change of 21% (23% among films), against a bar of 11% and 64% for predicting no change", "least_change_taken_as_resolved": "26%"}, "refractive index": {"bar": "missed, with an error in a change of 4.1% among films, against a bar of 3.5% and 19% for predicting no change", "least_change_taken_as_resolved": "7%"}, "dielectric constant κ": {"bar": "missed, with an error in a change of 37% (45% among films), against a bar of 15% and 90% for predicting no change", "least_change_taken_as_resolved": "57%"}, "Tauc gap": {"bar": "missed, with an error in a change of 23%, against a bar of 9% and 39% for predicting no change", "least_change_taken_as_resolved": "26%"}, "mean bond length": {"bar": "missed, with an error in a change of 2.7% among films, against a bar of 2% and 22% for predicting no change", "least_change_taken_as_resolved": "4%"}, "mean coordination number": {"bar": "missed, with an error in a change of 13% (15% among films), against a bar of 10% and 69% for predicting no change", "least_change_taken_as_resolved": "17%"}}}, "known_limit": "In the comparison with measurements, five of nine films with much La or Zr had a calculated κ of 1.6 to 1.8 times the measured one, though two of LaLuO₃ had a third too little. So a rise in κ that comes from adding either may not be real.", "atoms_in_the_cell": {"Hf": 21, "La": 14, "O": 63}, "density_g_per_cm3": 8.108, "youngs_modulus_gpa": 126.786, "mean_coordination": 6.629, "mean_bond_length_angstrom": 2.278, "formation_energy_ev_per_atom": -3.785, "static_dielectric_constant": 20.896, "refractive_index": 2.074, "tauc_gap_ev": 5.503, "bulk_modulus_gpa": 116.393, "shear_modulus_gpa": 48.081, "electronic_dielectric_constant": 4.18, "hse06_gap_between_levels_at_gamma_ev": 4.978, "failures": [], "structure_from_the_learned_potential": {"cubic_cell_side_angstrom": 11.17, "positions_angstrom": {"Hf": [[5.678, 1.199, 3.755], [9.9, 8.988, 3.428], [1.099, 5.604, 0.595], [10.332, 3.904, 6.588], [6.689, 3.032, 6.365], [4.043, 6.295, 3.192], [6.401, 4.219, 2.728], [8.712, 6.637, 8.626], [9.413, 0.738, 4.613], [5.565, 0.836, 8.377], [10.026, 3.697, 10.297], [2.121, 0.206, 8.158], [3.172, 7.983, 6.049], [1.721, 8.329, 2.344], [7.608, 6.898, 1.308], [1.189, 5.873, 4.687], [5.389, 6.437, 7.651], [4.783, 9.433, 2.238], [2.75, 2.935, 2.698], [1.184, 6.108, 8.133], [4.271, 0.421, 11.099]], "La": [[10.883, 9.133, 6.745], [2.183, 11.017, 4.461], [8.278, 6.162, 4.852], [7.941, 0.654, 1.179], [3.36, 7.759, 10.284], [10.488, 3.554, 2.894], [3.068, 3.061, 6.211], [10.632, 8.922, 10.442], [0.836, 0.537, 1.046], [6.824, 9.258, 10.035], [2.451, 3.095, 10.29], [6.579, 3.669, 10.127], [9.18, 0.746, 8.609], [7.106, 9.734, 5.791]], "O": [[1.231, 7.649, 0.495], [9.078, 8.349, 5.255], [2.834, 5.559, 10.68], [5.327, 0.175, 1.813], [3.778, 1.72, 4.049], [3.796, 7.625, 1.66], [4.24, 4.43, 2.507], [0.208, 10.719, 8.532], [7.334, 1.254, 5.03], [8.439, 4.89, 9.549], [3.262, 1.833, 1.048], [1.262, 1.545, 2.997], [5.84, 3.446, 4.575], [1.17, 4.553, 6.714], [1.014, 7.875, 8.995], [9.302, 8.568, 8.507], [4.031, 10.763, 8.658], [10.155, 2.937, 8.315], [7.192, 2.183, 8.195], [11.123, 9.492, 1.799], [10.941, 10.507, 4.533], [8.962, 7.345, 2.661], [2.417, 2.205, 8.3], [2.719, 10.113, 2.088], [10.326, 4.941, 0.792], [1.86, 6.19, 2.662], [4.556, 9.569, 0.059], [0.095, 2.217, 10.83], [6.522, 2.301, 2.225], [10.304, 2.439, 5.235], [5.639, 7.129, 9.459], [8.473, 7.431, 10.738], [5.077, 1.658, 6.607], [5.403, 10.347, 4.117], [6.288, 0.321, 10.409], [8.979, 10.556, 10.649], [6.538, 8.548, 1.444], [9.157, 10.968, 6.45], [8.427, 10.386, 3.46], [0.547, 4.942, 9.755], [3.327, 8.423, 4.013], [2.27, 9.668, 6.635], [8.334, 4.193, 6.273], [7.368, 6.769, 7.203], [6.656, 5.154, 0.881], [5.144, 8.032, 6.408], [0.484, 7.891, 3.913], [10.477, 5.217, 4.784], [6.855, 10.49, 7.973], [5.55, 4.436, 7.441], [1.496, 3.834, 1.392], [3.294, 6.648, 7.859], [8.291, 4.55, 3.146], [8.45, 2.494, 10.852], [1.233, 7.168, 6.297], [6.074, 6.323, 3.36], [3.32, 6.037, 5.069], [4.691, 2.137, 9.863], [1.928, 1.056, 6.243], [9.601, 1.484, 2.638], [2.289, 0.265, 10.371], [1.767, 3.95, 4.191], [10.281, 5.98, 7.606]]}}, "structure_relaxed_by_dft": {"cubic_cell_side_angstrom": 11.113, "positions_angstrom": {"Hf": [[5.636, 1.176, 3.824], [9.856, 8.94, 3.434], [1.003, 5.601, 0.497], [10.319, 3.902, 6.6], [6.689, 3.005, 6.344], [4.032, 6.272, 3.156], [6.358, 4.182, 2.732], [8.705, 6.592, 8.569], [9.383, 0.746, 4.606], [5.509, 0.794, 8.33], [9.866, 3.668, 10.281], [2.115, 0.169, 8.069], [3.198, 7.955, 6.0], [1.72, 8.283, 2.325], [7.606, 6.813, 1.328], [1.201, 5.874, 4.673], [5.384, 6.409, 7.607], [4.788, 9.355, 2.243], [2.743, 2.946, 2.65], [1.292, 6.054, 8.196], [4.242, 0.41, 11.077]], "La": [[10.854, 9.013, 6.733], [2.16, 10.992, 4.429], [8.24, 6.114, 4.837], [7.861, 0.642, 1.214], [3.335, 7.848, 10.153], [10.474, 3.534, 2.904], [3.115, 3.072, 6.138], [10.562, 8.872, 10.396], [0.781, 0.501, 1.052], [6.828, 9.179, 10.015], [2.335, 3.014, 10.189], [6.453, 3.672, 10.057], [9.123, 0.699, 8.569], [7.093, 9.633, 5.794]], "O": [[1.258, 7.62, 0.46], [9.058, 8.28, 5.244], [2.573, 5.582, 10.163], [5.284, 0.169, 1.849], [3.732, 1.738, 4.018], [3.781, 7.562, 1.598], [4.229, 4.416, 2.457], [0.207, 10.672, 8.481], [7.346, 1.322, 5.015], [8.334, 4.859, 9.479], [3.208, 1.834, 1.021], [1.222, 1.593, 2.945], [5.763, 3.485, 4.603], [1.227, 4.515, 6.768], [0.998, 7.882, 8.907], [9.188, 8.56, 8.476], [4.004, 10.608, 8.618], [10.081, 2.9, 8.312], [7.116, 2.149, 8.167], [11.063, 9.414, 1.792], [10.905, 10.461, 4.508], [8.958, 7.294, 2.666], [2.566, 2.146, 8.214], [2.716, 10.068, 2.048], [10.223, 4.937, 0.842], [1.842, 6.177, 2.649], [4.565, 9.51, 0.076], [0.054, 2.23, 10.834], [6.461, 2.268, 2.287], [10.258, 2.444, 5.234], [5.618, 7.094, 9.422], [8.494, 7.36, 10.706], [5.095, 1.544, 6.489], [5.371, 10.277, 4.141], [6.248, 0.294, 10.372], [8.992, 10.537, 10.664], [6.555, 8.497, 1.44], [9.114, 10.898, 6.425], [8.367, 10.321, 3.482], [0.308, 4.965, 9.71], [3.356, 8.366, 3.944], [2.281, 9.644, 6.586], [8.311, 4.174, 6.287], [7.352, 6.731, 7.149], [6.603, 5.105, 0.875], [5.173, 7.998, 6.335], [0.522, 7.884, 3.946], [10.447, 5.191, 4.79], [6.824, 10.42, 7.957], [5.493, 4.394, 7.422], [1.572, 3.915, 1.306], [3.336, 6.724, 7.796], [8.256, 4.538, 3.111], [8.303, 2.485, 10.84], [1.288, 7.119, 6.305], [6.065, 6.309, 3.336], [3.332, 6.002, 5.047], [4.65, 2.092, 9.835], [1.85, 1.084, 6.196], [9.564, 1.464, 2.629], [2.259, 0.249, 10.293], [1.759, 3.945, 4.155], [10.268, 5.983, 7.545]]}}, "run_times": ["melt and quench on the learned potential PET-MAD-S 1.6 (with VASP's single points, to correct its pressure), 6 runs (98 to 103 atoms): 3,716 to 12,374 s each on 4 vCPUs (AMD EPYC, Intel Xeon).", "r²SCAN+rVV10 relaxation in VASP, 6 runs (98 to 103 atoms): 585 to 4,659 s each on 16 vCPUs (AMD EPYC, Intel Xeon).", "r²SCAN response to a field in VASP, 4 runs (98 to 103 atoms): 1,738 to 3,389 s each on 16 vCPUs (AMD EPYC, Intel Xeon).", "r²SCAN+rVV10 force constants in VASP, 4 runs (98 to 103 atoms): 907 to 2,552 s each on 16 vCPUs (AMD EPYC).", "r²SCAN+rVV10 elastic constants in VASP, 6 runs (98 to 103 atoms): 1,480 to 4,938 s each on 16 vCPUs (AMD EPYC).", "HSE06 levels in VASP, 4 runs (98 to 103 atoms): 347 to 561 s each on 16 vCPUs (AMD EPYC, Intel Xeon).", "r²SCAN optical spectrum in VASP, 4 runs (98 to 103 atoms): 807 to 1,720 s each on 16 vCPUs (AMD EPYC)."]}